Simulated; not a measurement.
{"formula": "PdTa3S6", "space_group": "P6_3/mcm", "property": "relaxed structure and formation energy", "method": {"name": "r²SCAN", "program": "dft", "known_error": "On compounds other than oxides and halides in our tests, it missed measured formation enthalpies by 0.06 eV per atom and volumes by 1.6% on average. Its competing phases and elements may have used any of our builds. Put on one zero, their energies agreed within 0.13 meV per atom in nine of ten, but about one magnetic run in fifty ended in another state."}, "notes": ["A learned potential took the relaxation's first steps, and DFT finished it. No distortion of lower symmetry was looked for, except any that an order of spins or orbitals brings, so the crystal may be unstable against one.", "The values with spin–orbit coupling rest on a further run, with no atom moved and the spins started along c. All the others leave it out.", "The hull is built from a list of measured and predicted phases of these elements, in the same method. Most of those were relaxed by a learned potential and then loosely by DFT, which in a few left the potential's cell as it was.", "In our tests the cohesive energies of 22 transition metals missed by 0.4 eV per atom on average, and a compound carries its elements' errors in proportion.", "The states at the Fermi level are averaged over about 0.1 eV.", "A label such as Ta1 counts that element's sites, in the structure's order.", "The formation energy is relative to fcc Pd (ferromagnetic in r²SCAN, unlike the real metal; the moments lower that metal by about 10 meV per Pd atom), bcc Ta and orthorhombic S₈.", "Our list of phases has no other structure of this formula, so none was compared."], "caution": "Some of these results are doubtful; see the notes after them.", "values": {"formation_energy_eV_per_atom": -1.093, "energy_above_hull_meV_per_atom": 15, "cohesive_energy_eV_per_atom": 5.66, "band_gap_eV": 0.0, "states_at_fermi_level_per_eV_per_atom": 0.6, "unenhanced_sommerfeld_coefficient_mJ_per_K2_per_mol_of_atoms": 1.42, "density_g_per_cm3": 7.65, "volume_Å3_per_atom": 18.27, "magnetic_order": "ferromagnetic", "kind_of_order_is_decided_in_this_method": false, "net_moment_μB_per_formula_unit": 0.84, "formation_energy_with_spin_orbit_eV_per_atom": -1.088, "band_gap_with_spin_orbit_eV": 0.0, "states_at_fermi_level_with_spin_orbit_per_eV_per_atom": 0.59, "dimensions_of_bonding": 3, "is_polar": false, "nearest_neighbours_Å": {"Ta–S": 2.47, "Pd–S": 2.52}, "neighbours": {"Pd": "6 S at 2.52 Å and 2 Ta at 3.13 Å [PdS₆ octahedron, angles 85 to 95°]", "Ta1": "6 S at 2.50 Å, 2 Pd at 3.13 Å and 6 Ta at 3.35 Å [TaS₆ trigonal prism]", "Ta2": "6 S at 2.47 Å and 6 Ta at 3.35 Å [TaS₆ trigonal prism]", "S": "3 Ta (2 at 2.47 and 1 at 2.50 Å) and 1 Pd at 2.52 Å"}, "lowest_mixture_of_other_formulas": [{"formula": "PdTa4S8", "space_group": "P6_3/mmc", "share_of_atoms": 0.967, "formation_energy_eV_per_atom": -1.134, "structure_is_by_analogy": true}, {"formula": "TaPd8", "space_group": "I4/mmm", "share_of_atoms": 0.023, "formation_energy_eV_per_atom": -0.328, "structure_is_from": "OQMD"}, {"formula": "PdS", "space_group": "P4_2/m", "share_of_atoms": 0.01, "formation_energy_eV_per_atom": -0.467, "structure_is_from": "the Materials Project"}], "energy_above_that_mixture_meV_per_atom": 15}, "structure": {"cell": {"a": 5.802, "c": 12.53}, "sites": [["Pd", "2b", 0, 0, 0], ["Ta", "2a", 0, 0, 0.25], ["Ta", "4c", "1/3", "2/3", 0.25], ["S", "12k", 0.338, 0, 0.1266]], "relaxed_in": "r²SCAN", "before_relaxation": {"source": "a guess, made by putting other elements into another crystal's structure, and relaxing or resizing it with learned potentials", "space_group": "P6_3/mcm", "cell": {"a": 5.801, "c": 12.419}, "sites": [["Pd", "2b", 0, 0, 0], ["Ta", "2a", 0, 0, 0.25], ["Ta", "4c", "1/3", "2/3", 0.25], ["S", "12k", 0.3375, 0, 0.1253]]}}, "notes_on_the_results": {"notes": ["Through its 6 S, Pd shares faces with 2 Ta, and corners with 12 Ta. Through its 6 S, Ta1 shares faces with 2 Pd, and edges with 6 Ta. Through its 6 S, Ta2 shares edges with 6 Ta, and corners with 6 Pd.", "The relaxed crystal is itself among the listed phases, one built by analogy with a form of PbTa₃S₆.", "The magnetic order is undecided, since the lowest states are too close to rank with confidence. DFT often gives a metal weak moments that the real one lacks, so this one's may not be real."]}, "run_times": {"relaxation_and_ground_state": ["The learned potential PET-MAD, first guess at the structure, which DFT may not use (20 atoms): 11 s on 4 vCPUs (AMD EPYC).", "r²SCAN single point, 6 runs (20 atoms): from 13 s (108 k-points, light settings) to 29 s (50 k-points, spin-polarised, light settings) on 4 vCPUs (AMD EPYC), summing to 2.1 min.", "r²SCAN single point, 11 runs (spin-polarised): from 14 s (20 atoms, 144 k-points, light settings) to 2.0 min (40 atoms, 200 k-points) on 16 vCPUs (AMD EPYC), summing to 7.6 min.", "r²SCAN relaxation, 4 runs (20 atoms, spin-polarised): from 22 s (147 k-points, 6 steps) to 75 s (240 k-points, 5 steps) on 16 vCPUs (AMD EPYC), summing to 3.4 min.", "r²SCAN single point (20 atoms, 108 k-points, spin-polarised, light settings): 28 s on 16 vCPUs (AMD EPYC).", "r²SCAN single point with band energies (20 atoms, 400 k-points, bands at 76 k-points, spin-polarised): 38 s on 16 vCPUs (AMD EPYC).", "r²SCAN single point with density of states (20 atoms, 75 k-points, 600-point k-mesh for the density of states, spin-polarised): 18 s on 16 vCPUs (AMD EPYC).", "r²SCAN+SOC single point with density of states (20 atoms, 75 k-points, 600-point k-mesh for the density of states): 34 s on 16 vCPUs (AMD EPYC).", "Together these used 3.6 vCPU-hours."]}}